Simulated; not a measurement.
{"formula": "Lu2Ni12As7", "space_group": "P-6", "property": "plasma frequency and Fermi velocity", "method": {"name": "r²SCAN", "program": "The DFT code and BoltzTraP2 26.3.1", "known_error": "In our tests on 28 metals, its plasma frequencies missed the measured ones by 13% in the median and were mostly too high, most of all in the magnets Fe and FeSn, at 1.7 and 2.6 times the measured."}, "notes": ["BoltzTraP2 interpolated the bands from 234 irreducible k-points. The sums over the Fermi surface are at 300 K, without spin–orbit coupling. The plasma frequency is Drude's, unscreened. All electrons are taken to have one mean free path λ, which isn't calculated. Correlations that make electrons heavier are left out."], "structure": {"cell": {"a": 9.273, "c": 3.764}, "sites": [["Lu", "1a", 0, 0, 0], ["Lu", "1d", "1/3", "2/3", 0.5], ["Ni", "3j", 0.1047, 0.3923, 0], ["Ni", "3j", 0.3868, 0.2059, 0], ["Ni", "3k", 0.0445, 0.7611, 0.5], ["Ni", "3k", 0.5499, 0.1211, 0.5], ["As", "1e", "2/3", "1/3", 0], ["As", "3j", 0.0732, 0.6218, 0], ["As", "3k", 0.2576, 0.0361, 0.5]], "relaxed_in": "r²SCAN", "starting_structure": "a calculated one from the Materials Project"}, "values": {"plasma_frequency_eV": 1.94, "rms_fermi_velocity_1e5_m_per_s": 1.89, "resistivity_times_mean_free_path_1e-16_ohm_m2": 27.7, "lowest_plasma_frequency_eV": 1.26, "highest_plasma_frequency_eV": 2.86, "resistivity_times_mean_free_path_along_best_axis_1e-16_ohm_m2": 14.4, "resistivity_times_mean_free_path_along_worst_axis_1e-16_ohm_m2": 51.9}, "ground_state": {"method": "r²SCAN", "program": "dft", "energy_above_hull_meV_per_atom": 0, "magnetic_order": "none"}, "notes_on_the_results": {"notes": ["The plasma frequency is 1.26 eV in the ab plane and 2.86 along c, with a root mean square of 1.94. On their own k-mesh, these sums have 0.54 states per eV and atom at the Fermi level.", "The resistivity times λ is 51.9 × 10⁻¹⁶ Ω m² in the ab plane and 14.4 along c, with a harmonic mean of 27.7."]}, "run_times": {"this_property": ["r²SCAN single point with band energies, 5 runs (21 atoms, 275 k-points): from 23 s (bands at 35 k-points) to 1.9 min (bands at 320 k-points) on 16 vCPUs (AMD EPYC), summing to 5.7 min.", "BoltzTraP2, band interpolation and Boltzmann transport, 3 runs (21 atoms, 9 bands): from 3 s (35 irreducible k-points) to 4 s (90 irreducible k-points) on 4 vCPUs (Intel Xeon), summing to 10 s.", "Together these used 92 vCPU-minutes."]}}